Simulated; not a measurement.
{"formula": "Pu2H4Se", "space_group": "R-3m", "property": "relaxed structure and formation energy", "method": {"name": "r²SCAN", "program": "dft", "known_error": "On compounds of Pa to Cm in our tests, with or without rVV10, it missed over 50 measured formation enthalpies by 0.07 to 0.08 eV per atom and 147 volumes by 2.2% on average."}, "notes": ["A learned potential took the relaxation's first steps, and DFT finished it. No distortion of lower symmetry was looked for, except any that an order of spins or orbitals brings, so the crystal may be unstable against one.", "The values with spin–orbit coupling rest on a further run, with no atom moved and the spins started along c. All the others leave it out. With Pa to Cm we haven't tested the coupling's effect on the formation energy against measurement, and it can differ much between functionals and between programs.", "The hull is built from a list of measured and predicted phases of these elements, in the same method. Most of those were relaxed by a learned potential and then loosely by DFT, which in a few left the potential's cell as it was.", "In our tests the cohesive energies of Th to Cm missed by up to 1 eV per atom.", "The density takes Pu's mass number as 244.", "The formation energy leaves out zero-point energy, which matters with so much hydrogen.", "A label such as H1 counts that element's sites, in the structure's order.", "Our list of phases has no other structure of this formula, so none was compared.", "A partly filled 5f shell has several states in r²SCAN, and a calculation can end in one that is up to 0.1 eV per atom above the lowest, with another gap and another ranking of the magnetic orders.", "The moments on plutonium are the spins alone, without the orbital moment, which opposes the spin and is usually as large or larger. The real moments on plutonium, and their order, may be quite different, or they may vanish. With five 5f electrons plutonium's real moment is about 1 μB at most, and with six it is zero, so a larger spin here doesn't mean a larger real moment.", "Plutonium has no stable isotope, so this crystal is radioactive.", "Its two gaps alone don't show whether spin–orbit coupling has inverted the bands.", "With spin–orbit coupling a gap in r²SCAN is usually too narrow, unless the bands are inverted, so it needn't be nearer the real one than the gap without.", "r²SCAN can choose the wrong magnetic order, or give one to a crystal that really has none."], "values": {"formation_energy_eV_per_atom": -0.958, "energy_above_hull_meV_per_atom": 0, "cohesive_energy_eV_per_atom": 3.58, "band_gap_eV": 0.66, "gap_is_direct": false, "least_direct_gap_eV": 0.83, "density_g_per_cm3": 10.05, "volume_Å3_per_atom": 13.48, "magnetic_order": "antiferromagnetic", "kind_of_order_is_decided_in_this_method": true, "net_moment_μB_per_formula_unit": 0.0, "formation_energy_with_spin_orbit_eV_per_atom": -0.943, "band_gap_with_spin_orbit_eV": 0.29, "dimensions_of_bonding": 3, "is_polar": false, "nearest_neighbours_Å": {"Pu–H": 2.24, "H–Se": 2.99}, "neighbours": {"Pu": "7 H (3 at 2.24, 1 at 2.29 and 3 at 2.44 Å) and 3 Se at 3.00 Å", "H1": "4 Pu (1 at 2.29 and 3 at 2.44 Å)", "H2": "3 Pu at 2.24 Å", "Se": "2 H at 2.99 Å and 6 Pu at 3.00 Å"}, "shortest_distances_of_other_pairs_Å": {"Pu–Pu": 3.86}, "lowest_mixture_of_other_formulas": [{"formula": "PuH3", "space_group": "P6_3/mmc", "share_of_atoms": 0.571, "formation_energy_eV_per_atom": -0.592, "structure_is_from": "the Materials Project"}, {"formula": "PuHSe", "space_group": "P6_3/mmc", "share_of_atoms": 0.429, "formation_energy_eV_per_atom": -1.439, "structure_is_by_analogy": true}], "energy_above_that_mixture_meV_per_atom": -3}, "structure": {"cell": {"a": 3.864, "c": 21.888}, "sites": [["Pu", "6c", 0, 0, 0.2415], ["H", "6c", 0, 0, 0.1368], ["H", "6c", 0, 0, 0.4349], ["Se", "3a", 0, 0, 0]], "relaxed_in": "r²SCAN", "before_relaxation": {"source": "a calculated one from the Alexandria database", "left_out_as_compressed": true, "compared_with": "the relaxed cell, which is over 3% larger"}}, "notes_on_the_results": {"notes": ["Through its 7 H and 3 Se, Pu shares faces with 6 Pu, edges with 6 Pu, and corners with 3 Pu.", "The formation energy is relative to distorted δ-Pu (not its usual form, antiferromagnetic in r²SCAN, unlike the real metal), H₂ molecules and trigonal Se.", "The band gap is indirect, from a point near k = (0.29, 0.29, 1.43) to Γ. The least direct gap lies at a point near k = (0.29, 0.36, 1). r²SCAN puts the filled 5f levels of plutonium too high and the empty ones too low, so the real gap may be much wider than r²SCAN's. Here k is in the reciprocal axes of the conventional cell."]}, "run_times": {"relaxation_and_ground_state": ["The learned potential PET-OMat, first guess at the structure, which DFT may not use (7 atoms): 8 s on 4 vCPUs (AMD EPYC).", "r²SCAN single point, 7 runs (spin-polarised): from 18 s (7 atoms, 108 k-points) to 2.0 min (14 atoms, 256 k-points, light settings) on 4 vCPUs (Intel Xeon), summing to 6.8 min.", "r²SCAN single point, 5 runs (spin-polarised): from 26 s (7 atoms, 1,323 k-points) to 3.9 min (14 atoms, 256 k-points, light settings) on 16 vCPUs (Intel Xeon), summing to 9.6 min.", "r²SCAN relaxation (7 atoms, 500 k-points, spin-polarised, 8 steps): 53 s on 16 vCPUs (Intel Xeon).", "r²SCAN relaxation (7 atoms, 242 k-points, spin-polarised, 6 steps): 2.5 min on 4 vCPUs (Intel Xeon).", "r²SCAN single point with band energies (7 atoms, 400 k-points, bands at 155 k-points, spin-polarised): 24 s on 16 vCPUs (Intel Xeon).", "r²SCAN single point with band energies, 2 runs (7 atoms, spin-polarised): 52 s (196 k-points, bands at 12 k-points) and 60 s (400 k-points, bands at 26 k-points) on 4 vCPUs (Intel Xeon).", "r²SCAN+SOC single point with band energies (7 atoms, 196 k-points, bands at 12 k-points): 97 s on 4 vCPUs (Intel Xeon).", "r²SCAN+SOC single point with band energies (7 atoms, 196 k-points, with a search for the band edges over many further k-points): 58 s on 16 vCPUs (Intel Xeon).", "Together these used 4.0 vCPU-hours."]}}